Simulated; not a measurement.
{"film": "phosphosilicate glass with one P to eight Si", "guest": "Co", "charge": "+1", "method": "Plane-wave PAW DFT in our DFT code, at Γ, in fixed periodic cells with one added atom of the guest. Many starts were proposed by a learned potential, and r²SCAN found every structure here, with a cutoff of 330 eV, coarse grids and a held total spin. Energies are single points at those structures, with a free spin and the program's search for lower electronic states, in r²SCAN, r²SCAN+rVV10 and PBEsol at 570 eV, and in HSE06 and DD-PBE0 at 510 eV. (The cutoffs are smooth, and the program's warnings quote their upper ends, 10% higher.) Another method may prefer another site, spin or path than r²SCAN's. DD-PBE0 is PBE0 with 1/ε∞ of exact exchange, here 0.46. A full shell with a wide gap was tested for a magnetic state only in r²SCAN. There is no spin–orbit coupling, and no thermal or zero-point term. A cell's highest filled and lowest empty Kohn–Sham levels are given where they lie at the guest, shifted for its images, which can put them outside the gap.", "cells": "The film is modelled by 5 periodic cells, with no surface, which were chosen from 12 for a low energy and a wide gap. Each was built from chosen groups, with no dangling bond, by Wooten, Winer and Weaire's bond switching on our own rough springs, at a chosen 2.2 g/cm³, so its chemistry is assumed, and a deposited film has more defects. The learned potential PET-MAD-S 1.6 then relaxed each, with or without a brief anneal, and kept whichever of 50 or more local disturbances lowered it, and r²SCAN+rVV10 relaxed it to zero stress. This record uses 3 of them.", "check_against_measurements": "r²SCAN's barrier of Cu⁺ is twice a tracer's 0.5 eV in a CVD glass with 4% P (Gupta et al., Appl. Phys. Lett., 1992), whose prefactor is too low for a hop in the bulk. In the method's main check, which it missed, singly charged ions' barriers in SiO₂ and As₂Se₃ were about a quarter too low.", "known_errors": "Cells' barriers scatter by a median 21% of their mean. A missed chain leaves a barrier too high, and a missed site too low. Searched twice as hard from another seed, 11 barriers under 2.8 eV moved by a mean of 7% (37% at worst). Higher ones are usually too high: 11 moved by a mean of 12% (39% at worst), mostly downwards. The RPA, at r²SCAN's structures, differed from 113 full shells' barriers by a mean of 4%, and VASP's r²SCAN from 14 barriers by 1%. In cells four times as large, 9 barriers at charge +1 moved by a mean of 1.4%, and 3 other saddles weren't found again. Real films have rarer and deeper traps, and other defects, than a few small cells do.", "film_alone": {"atoms_in_a_cell": {"Si": 32, "P": 4, "O": 74}, "density_g_per_cm3": 2.31, "r²SCAN_permittivity_at_Γ_as_a_median_of_three_cells": {"static": 4.0, "optical": 2.19}, "gap_at_Γ_eV": {"r²SCAN": 6.0, "r²SCAN+rVV10": 5.88, "PBEsol": 5.3, "HSE06": 7.1, "DD-PBE0": 10.04}}, "definitions": "A cell's barrier is the highest top on the lowest chain of hops found that takes the guest from its lowest site to a site at least 10 Å away, and counts from the lowest site. The search, in r²SCAN, pulled the guest from the low sites in many directions, ran elastic bands between some of them, converged the saddles that mattered, and relaxed to both sides of each. The other methods were run only at the first site and r²SCAN's one or two highest tops, so they can miss their own highest. It's that atom's own barrier, with no field and no other defect. The charge is the whole cell's, and the barrier has no correction for its images. The film's strain energy is that of its atoms as they stand, with the guest taken away, over the untouched film. Its lasting change compares the last site with the first, each emptied and relaxed. Two of the film's atoms count as bonded up to 0.33 Å over their covalent radii's sum, unless both are Si, Ge, B or P and they share two or more N, O or C neighbours. A bond is listed as broken or made only if their distance also changes by over 0.5 Å, and a metal's contacts with metals, Si or Ge aren't listed.", "this_charge's_mean_energy_over_the_stablest_at_mid-gap_eV": {"r²SCAN": 0.0, "HSE06": 0.0}, "mean_barrier_eV": {"r²SCAN": 1.06, "r²SCAN+rVV10": 1.05, "PBEsol": 1.09, "HSE06": 1.08, "DD-PBE0": 1.13}, "methods_spread_percent_of_r²SCAN's": 8, "methods_agree_on_the_cells'_order": true, "rates": {"about": "log₁₀ of the rate a second of such a move, from each method's mean barrier, with an assumed prefactor of 10¹³ a second, no field, and the film and the charge unchanged. An error of 0.2 eV is 1.5 powers of ten at 400 °C.", "100 °C": {"r²SCAN": -1.3, "r²SCAN+rVV10": -1.2, "PBEsol": -1.7, "HSE06": -1.6, "DD-PBE0": -2.3, "r²SCAN's_slowest_and_fastest_cells": [-2.1, 0.2]}, "400 °C": {"r²SCAN": 5.1, "r²SCAN+rVV10": 5.1, "PBEsol": 4.8, "HSE06": 4.9, "DD-PBE0": 4.5, "r²SCAN's_slowest_and_fastest_cells": [4.6, 5.9]}}, "by_cell": {"cell 1": {"search": "259 pulls and 10 bands met 54 sites and 10 converged saddles, in 5,651 force calls, of which the last 3,792 gained little or nothing.", "barrier_eV": {"r²SCAN": 0.95, "r²SCAN+rVV10": 0.95, "PBEsol": 1.05, "HSE06": 0.83, "DD-PBE0": 0.83}, "r²SCAN": {"lowest_site": {"film's_bonds_changed": "none", "neighbours_Å": "O 1.95, O 1.98, O 2.30, O 2.48", "guest's_Bader_charge_e": 0.82, "cell's_moment_μB": 2.0, "guest's_Hirshfeld_moment_μB": 1.92, "highest_filled_level": {"over_the_film's_valence_edge_eV": 2.44, "share_on_the_guest": 0.89}, "lowest_empty_level": {"over_the_film's_valence_edge_eV": 4.64, "share_on_the_guest": 0.64}, "film's_strain_energy_eV": 0.6, "atoms_within_3.6_Å_of_the_guest_xyz": "O -1.29 -1.09 -0.99; O 1.00 1.17 1.24; O 1.69 -0.85 -1.31; O -1.82 1.60 0.53; P -1.57 -0.34 -2.24; P 0.45 0.87 2.58; O 0.38 -0.64 2.89; O -0.30 2.64 -1.44; O -0.24 -0.06 -3.03; Si -1.79 2.25 -0.99; O -2.28 1.04 -1.99; Si 1.35 -0.49 -2.87; O -0.35 -2.79 1.64; Si 2.77 -1.78 -0.50; O -0.98 1.47 2.86; O 1.97 -2.90 0.33; Si -0.67 -1.91 2.94; P -2.27 1.91 2.01"}, "highest_top": {"distance_from_the_lowest_site_Å": 7.3, "film's_bonds_changed_since_then": "none", "neighbours_Å": "O 2.01, O 2.14, O 2.37", "guest's_Bader_charge_e": 0.82, "cell's_moment_μB": 2.0, "guest's_Hirshfeld_moment_μB": 1.93, "highest_filled_level": {"over_the_film's_valence_edge_eV": 2.41, "share_on_the_guest": 0.93}, "film's_strain_energy_eV": 0.71, "atoms_within_3.6_Å_of_the_guest_xyz": "O -1.75 -1.00 0.07; O 0.82 0.98 1.72; O -1.53 1.60 0.85; Si -0.71 1.30 2.23; O 1.53 -2.19 -0.56; P -1.49 -2.45 -0.09; O -0.37 -2.91 0.94; O -2.38 1.18 -1.56; O 1.14 2.16 -1.91; Si 2.40 1.45 1.61; Si -2.85 1.70 -0.11; O -1.14 0.04 3.14; O -1.03 -2.81 -1.52; P 1.17 -3.11 0.52; O 3.19 0.08 1.28; O 2.44 2.50 0.39"}, "hops": [{"top_eV": 0.6, "neighbours_at_the_top_Å": "O 1.86, O 2.03", "next_site_eV": 0.14, "neighbours_there_Å": "O 1.87, O 2.03, O 2.29", "guest_moves_Å": 3.3, "film's_largest_move_Å": 0.7, "lesser_sites_passed": 2}, {"top_eV": 0.83, "neighbours_at_the_top_Å": "O 1.93, O 1.93", "next_site_eV": 0.51, "neighbours_there_Å": "O 2.12, O 2.16, O 2.18, O 2.28", "guest_moves_Å": 3.5, "film's_largest_move_Å": 0.5}, {"top_eV": 0.95, "neighbours_at_the_top_Å": "O 2.01, O 2.14, O 2.37", "next_site_eV": 0.78, "neighbours_there_Å": "O 2.00, O 2.05, O 2.40", "guest_moves_Å": 2.1, "film's_largest_move_Å": 0.7}, {"top_eV": 0.94, "neighbours_at_the_top_Å": "O 1.92, O 2.07", "next_site_eV": 0.46, "neighbours_there_Å": "O 1.95, O 2.15, O 2.26", "guest_moves_Å": 3.5, "film's_largest_move_Å": 0.7, "lesser_sites_passed": 3}, {"top_eV": 0.57, "neighbours_at_the_top_Å": "O 1.98, O 2.09", "next_site_eV": 0.22, "neighbours_there_Å": "O 1.93, O 2.02, O 2.33", "guest_moves_Å": 1.4, "film's_largest_move_Å": 0.4}], "film's_bonds_changed_at_the_end": "none", "lasting_change_in_the_film_eV": 0.0}}, "cell 2": {"search": "171 pulls and 9 bands met 62 sites and 12 converged saddles, in 4,975 force calls, of which the last 3,771 gained little or nothing.", "barrier_eV": {"r²SCAN": 1.12, "r²SCAN+rVV10": 1.09, "PBEsol": 1.11, "HSE06": 1.24, "DD-PBE0": 1.3}, "r²SCAN": {"lowest_site": {"film's_bonds_changed": "none", "neighbours_Å": "O 1.90, O 2.03, O 2.29", "guest's_Bader_charge_e": 0.8, "cell's_moment_μB": 2.0, "guest's_Hirshfeld_moment_μB": 1.94, "highest_filled_level": {"over_the_film's_valence_edge_eV": 2.3, "share_on_the_guest": 0.89}, "lowest_empty_level": {"over_the_film's_valence_edge_eV": 4.88, "share_on_the_guest": 0.67}, "film's_strain_energy_eV": 0.57, "atoms_within_3.6_Å_of_the_guest_xyz": "O 0.49 -1.77 -0.50; O -0.41 1.89 0.60; O 1.91 1.09 0.63; Si 1.14 2.50 0.56; P 0.52 -3.11 0.14; O 2.16 -0.95 2.26; Si 2.98 0.12 1.38; Si -1.79 2.55 1.26; O -2.82 1.36 1.58; O -3.37 0.02 -1.23; O -0.83 -3.40 0.85"}, "highest_top": {"distance_from_the_lowest_site_Å": 6.4, "film's_bonds_changed_since_then": "none", "neighbours_Å": "O 1.84, O 1.99, O 2.27", "guest's_Bader_charge_e": 0.77, "cell's_moment_μB": 2.0, "guest's_Hirshfeld_moment_μB": 1.89, "highest_filled_level": {"over_the_film's_valence_edge_eV": 2.06, "share_on_the_guest": 0.87}, "lowest_empty_level": {"over_the_film's_valence_edge_eV": 4.68, "share_on_the_guest": 0.85}, "film's_strain_energy_eV": 0.95, "atoms_within_3.6_Å_of_the_guest_xyz": "O -1.59 0.11 0.91; O 1.09 -0.81 -1.46; O 0.51 1.74 -1.36; Si 1.00 -2.30 -0.72; Si 1.22 0.60 -2.32; O 1.47 -2.10 0.84; P -1.97 1.55 1.04; O -0.54 -2.79 -0.74; O -1.74 2.41 -0.25; Si 0.66 -2.23 2.27; O 0.87 -0.82 3.06; Si -0.60 2.96 -1.33; O -1.19 2.17 2.23; O -0.85 -2.64 1.86"}, "hops": [{"top_eV": 0.27, "neighbours_at_the_top_Å": "O 1.96, O 2.25", "next_site_eV": 0.14, "neighbours_there_Å": "O 1.91, O 2.00", "guest_moves_Å": 1.8, "film's_largest_move_Å": 0.3, "lesser_sites_passed": 1}, {"top_eV": 0.98, "neighbours_at_the_top_Å": "O 1.98, O 2.14", "next_site_eV": 0.83, "neighbours_there_Å": "O 1.99, O 2.02", "guest_moves_Å": 2.6, "film's_largest_move_Å": 0.9}, {"top_eV": 1.1, "neighbours_at_the_top_Å": "O 2.06, O 2.29", "next_site_eV": 0.69, "neighbours_there_Å": "O 1.95, O 2.10, O 2.16", "guest_moves_Å": 1.4, "film's_largest_move_Å": 1.2}, {"top_eV": 0.9, "top_is": "the highest point of a pull or a band, as no saddle converged", "neighbours_at_the_top_Å": "O 2.08, O 2.43, O 2.44", "next_site_eV": 0.74, "neighbours_there_Å": "O 2.04, O 2.20, O 2.24, O 2.50", "guest_moves_Å": 0.9, "film's_largest_move_Å": 0.3}, {"top_eV": 1.12, "neighbours_at_the_top_Å": "O 1.84, O 1.99, O 2.27", "next_site_eV": 0.2, "neighbours_there_Å": "O 2.03, O 2.09, O 2.19, O 2.27", "guest_moves_Å": 3.4, "film's_largest_move_Å": 0.4}, {"top_eV": 0.56, "neighbours_at_the_top_Å": "O 1.94, O 1.97", "next_site_eV": 0.15, "neighbours_there_Å": "O 2.06, O 2.16, O 2.30, O 2.35", "guest_moves_Å": 2.6, "film's_largest_move_Å": 0.2}], "film's_bonds_changed_at_the_end": "none", "lasting_change_in_the_film_eV": 0.0}}, "cell 3": {"search": "401 pulls and 25 bands met 76 sites and 15 converged saddles, in 8,810 force calls, of which the last 3,652 gained little or nothing.", "barrier_eV": {"r²SCAN": 1.12, "r²SCAN+rVV10": 1.1, "PBEsol": 1.13, "HSE06": 1.18, "DD-PBE0": 1.28}, "r²SCAN": {"lowest_site": {"film's_bonds_changed": {"broken": {"Si–O": 1}, "made": {"Si–O": 1}}, "neighbours_Å": "O 2.02, O 2.04, O 2.17, O 2.18", "guest's_Bader_charge_e": 0.85, "cell's_moment_μB": 2.0, "guest's_Hirshfeld_moment_μB": 1.9, "highest_filled_level": {"over_the_film's_valence_edge_eV": 3.57, "share_on_the_guest": 0.92}, "film's_strain_energy_eV": 0.46, "atoms_within_3.6_Å_of_the_guest_xyz": "O -1.28 -0.51 1.47; O 1.53 -0.38 1.30; O 1.22 0.46 -1.74; O -0.55 2.11 -0.04; P 2.42 0.80 1.35; O -0.79 -0.92 -2.66; Si 0.75 2.97 0.45; Si 0.33 0.18 -3.10; O 1.67 2.16 1.55; Si 2.84 0.33 -1.46; P -1.27 -1.49 2.58; O 3.21 1.00 0.01; Si -2.07 2.71 0.19; O 0.08 -2.22 2.79"}, "highest_top": {"distance_from_the_lowest_site_Å": 4.1, "film's_bonds_changed_since_then": "none", "neighbours_Å": "O 2.02, O 2.08, O 2.11, O 2.19", "guest's_Bader_charge_e": 0.82, "cell's_moment_μB": 2.0, "guest's_Hirshfeld_moment_μB": 1.89, "highest_filled_level": {"over_the_film's_valence_edge_eV": 2.67, "share_on_the_guest": 0.9}, "film's_strain_energy_eV": 0.61, "atoms_within_3.6_Å_of_the_guest_xyz": "O -1.37 1.44 -0.34; O -0.48 0.52 1.95; O 1.82 0.13 -1.07; O -0.38 -2.15 0.13; Si -0.76 -2.24 -1.49; Si 1.22 -0.22 -2.58; P -0.73 2.77 -0.24; O 0.46 -1.64 -2.38; Si 0.29 1.90 2.38; Si -1.91 -0.16 2.40; O 0.20 2.89 1.03; O 0.10 0.85 -2.99; O -2.21 -1.56 -1.77; Si -0.78 -2.82 1.60; O -3.08 -0.06 1.28; O -1.52 -1.71 2.53; O 0.11 3.05 -1.53; Si 3.19 1.03 -0.84"}, "hops": [{"top_eV": 1.12, "neighbours_at_the_top_Å": "O 2.02, O 2.08, O 2.11, O 2.19", "next_site_eV": 0.8, "neighbours_there_Å": "O 2.03, O 2.29, O 2.30, O 2.33, O 2.44", "guest_moves_Å": 5.9, "film's_largest_move_Å": 1.4, "lesser_sites_passed": 7}, {"top_eV": 1.08, "neighbours_at_the_top_Å": "O 1.89, O 1.97", "next_site_eV": 0.82, "neighbours_there_Å": "O 1.88, O 1.99, O 2.30", "guest_moves_Å": 4.2, "film's_largest_move_Å": 1.5, "lesser_sites_passed": 4}], "film's_bonds_changed_at_the_end": "none", "lasting_change_in_the_film_eV": 0.0}}}, "run_times": ["further relaxations at one charge, in r²SCAN at the searches' cutoff, in our DFT code, 3 runs (111 atoms): 3,781 to 7,299 s each on 16 vCPUs (AMD EPYC 9755, Intel Xeon).", "a stretch of the search for hops, in r²SCAN at the searches' cutoff, in our DFT code, 9 runs (111 atoms): 7,561 to 9,493 s each on 16 vCPUs (AMD EPYC, AMD EPYC 9755, Intel Xeon).", "a stretch of the search for hops, in r²SCAN at the searches' cutoff, in our DFT code, 4 runs (111 atoms): 449 to 1,699 s each on one H100.", "single points in r²SCAN, with the search for lower states, in our DFT code, 9 runs (110 to 111 atoms): 100 to 1,443 s each on 8 vCPUs (AMD EPYC, AMD EPYC 9755, Intel Xeon).", "single points in r²SCAN, then r²SCAN+rVV10, then PBEsol, with the search for lower states, in our DFT code, 9 runs (111 atoms): 171 to 867 s each on 8 vCPUs (AMD EPYC, AMD EPYC 9755, Intel Xeon).", "single points in HSE06, then DD-PBE0, with the search for lower states, in our DFT code, 4 runs (111 atoms): 1,494 to 3,562 s each on 16 vCPUs (AMD EPYC, Intel Xeon).", "relaxations of the film with the guest taken out, in r²SCAN at the searches' cutoff, in our DFT code, 3 runs (110 atoms): 374 to 539 s each on 4 vCPUs (Intel Xeon).", "single points in HSE06, then DD-PBE0, with the search for lower states, in our DFT code, 5 runs (111 atoms): 43 to 84 s each on one H100.", "bands that could complete a lower chain, in r²SCAN at the searches' cutoff, in our DFT code (111 atoms): 188 s on one H100."]}